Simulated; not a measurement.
{"formula": "BaAg4In", "space_group": "F-43m", "property": "relaxed structure and formation energy", "method": {"name": "r²SCAN", "program": "dft", "known_error": "On alloys and other crystals with few anions or none in our tests, it missed measured formation enthalpies by 0.05 eV per atom and volumes by 1.5% on average. Its competing phases and elements may have used any of our builds. Put on one zero, their energies agreed within 0.13 meV per atom in nine of ten, but about one magnetic run in fifty ended in another state."}, "notes": ["A learned potential took the relaxation's first steps, and DFT finished it. No distortion of lower symmetry was looked for, except any that an order of spins or orbitals brings, so the crystal may be unstable against one.", "The hull is built from a list of measured and predicted phases of these elements, in the same method. Most of those were relaxed by a learned potential and then loosely by DFT, which in a few left the potential's cell as it was.", "In our tests the cohesive energies of 22 transition metals missed by 0.4 eV per atom on average, and a compound carries its elements' errors in proportion.", "The states at the Fermi level are averaged over about 0.1 eV.", "The formation energy is relative to bcc Ba, fcc Ag and tetragonal In.", "Our list of phases has no other structure of this formula, so none was compared."], "structure": {"cell": {"a": 8.167}, "sites": [["Ba", "4a", 0, 0, 0], ["Ag", "16e", 0.6238, 0.6238, 0.6238], ["In", "4c", 0.25, 0.25, 0.25]], "relaxed_in": "r²SCAN", "before_relaxation": {"source": "a calculated one from the Alexandria database", "space_group": "F-43m", "cell": {"a": 8.262}, "sites": [["Ba", "4a", 0, 0, 0], ["Ag", "16e", 0.6237, 0.6237, 0.6237], ["In", "4c", 0.25, 0.25, 0.25]]}}, "values": {"formation_energy_eV_per_atom": -0.184, "energy_above_hull_meV_per_atom": 63, "cohesive_energy_eV_per_atom": 2.84, "band_gap_eV": 0.0, "states_at_fermi_level_per_eV_per_atom": 0.44, "unenhanced_sommerfeld_coefficient_mJ_per_K2_per_mol_of_atoms": 1.05, "density_g_per_cm3": 8.34, "volume_Å3_per_atom": 22.7, "magnetic_order": "none", "dimensions_of_bonding": 3, "is_polar": false, "nearest_neighbours_Å": {"Ag–Ag": 2.86, "Ag–In": 3.38, "Ba–Ag": 3.39}, "neighbours": {"Ba": "12 Ag at 3.39 Å and 4 In at 3.54 Å", "Ag": "6 Ag (3 at 2.86 and 3 at 2.92 Å), 3 In at 3.38 Å and 3 Ba at 3.39 Å [icosahedron]", "In": "12 Ag at 3.38 Å and 4 Ba at 3.54 Å"}, "lowest_mixture_of_other_formulas": [{"formula": "BaAg5In", "space_group": "Pnma", "share_of_atoms": 0.7, "formation_energy_eV_per_atom": -0.213, "structure_is_from": "Alexandria"}, {"formula": "BaAg5", "space_group": "P6/mmm", "share_of_atoms": 0.2, "formation_energy_eV_per_atom": -0.164, "structure_is_from": "the Materials Project"}, {"formula": "BaIn2", "space_group": "Imma", "share_of_atoms": 0.1, "formation_energy_eV_per_atom": -0.655, "structure_is_from": "the Materials Project"}], "energy_above_that_mixture_meV_per_atom": 63}, "notes_on_the_results": {"notes": ["The relaxed crystal is itself among the listed phases, one from Alexandria.", "No lower state came from starting with parallel or opposed spins. The first, coarse run had moments, which died in the relaxation."]}, "run_times": {"relaxation_and_ground_state": ["The learned potential PET-MAD, first guess at the structure, which DFT may not use (6 atoms): 11 s on 4 vCPUs (AMD EPYC).", "r²SCAN single point, 8 runs: from 6 s (6 atoms, 6×6×6 k-mesh, light settings) to 26 s (12 atoms, 108 k-points, spin-polarised, light settings) on 4 vCPUs (AMD EPYC), summing to 1.7 min.", "r²SCAN relaxation, 2 runs (6 atoms, 7×7×7 k-mesh, spin-polarised, 5 steps): 19 to 20 s each on 4 vCPUs (AMD EPYC).", "r²SCAN single point with band energies (6 atoms, 7×7×7 k-mesh, bands at 72 k-points): 18 s on 4 vCPUs (AMD EPYC).", "Together these used 11 vCPU-minutes."]}}